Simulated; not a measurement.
{"formula": "Pb7Bi4Se13", "space_group": "C2/m", "property": "relaxed structure and formation energy", "method": {"name": "r²SCAN+rVV10", "program": "dft", "known_error": "On compounds with a large volume per atom in our tests, it missed measured formation enthalpies by 0.06 eV per atom and volumes by 1.7% on average. Its competing phases and elements may have used any of our builds. Put on one zero, their energies agreed within 0.13 meV per atom in nine of ten, but about one magnetic run in fifty ended in another state."}, "notes": ["The values with spin–orbit coupling rest on a further run, with no atom moved. All the others leave it out. In our tests on four compounds of Pb, formation energies lay 0.12 eV per atom below measured enthalpies on average without the coupling, and 0.03 below with it.", "The hull is built from a list of measured and predicted phases of these elements, in the same method. Most of those were relaxed by a learned potential and then loosely by DFT, which in a few left the potential's cell as it was.", "Without spin–orbit coupling, which lowers free atoms of Tl, Pb, Bi and Po, the cohesive energy is too high.", "A label such as Pb1 counts that element's sites, in the structure's order.", "The formation energy is relative to fcc Pb, rhombohedral Bi and trigonal Se.", "Our list of phases has no other structure of this formula, so none was compared.", "Its band edges weren't searched for again with spin–orbit coupling, so its gap with that may be too wide. Its two gaps alone don't show whether spin–orbit coupling has inverted the bands.", "Without spin–orbit coupling, the gap in r²SCAN+rVV10 of a compound of Pb, Bi or Po can be far wider than the real one, as it is in PbTe and Bi₂Te₃.", "With spin–orbit coupling a gap in r²SCAN+rVV10 is usually too narrow, unless the bands are inverted, so it needn't be nearer the real one than the gap without."], "values": {"formation_energy_eV_per_atom": -0.567, "energy_above_hull_meV_per_atom": 6, "cohesive_energy_eV_per_atom": 3.36, "band_gap_eV": 0.77, "gap_is_direct": true, "least_direct_gap_eV": 0.77, "density_g_per_cm3": 7.87, "volume_Å3_per_atom": 29.12, "magnetic_order": "none", "formation_energy_with_spin_orbit_eV_per_atom": -0.462, "band_gap_with_spin_orbit_eV": 0.2, "least_direct_gap_with_spin_orbit_eV": 0.2, "dimensions_of_bonding": 3, "is_polar": false, "nearest_neighbours_Å": {"Bi–Se": 2.77, "Pb–Se": 2.89}, "neighbours": {"Pb1, Pb2 and Pb4": "6 Se at 2.89 to 3.37 Å [PbSe₆ octahedron, uneven bonds, angles 84 to 99°]", "Pb3": "7 Se at 2.93 to 3.36 Å", "Bi1 and Bi2": "6 Se at 2.77 to 3.20 Å [BiSe₆ octahedron, uneven bonds, angles 84 to 94°]", "Se1": "4 Pb at 3.04 Å and 2 Bi at 3.13 Å", "Se2": "3 Pb (1 at 2.89 and 2 at 3.32 Å) and 2 Bi at 2.89 Å", "Se3": "2 Bi at 2.88 Å and 3 Pb (1 at 3.09 and 2 at 3.17 Å)", "Se4": "1 Bi at 2.77 Å and 4 Pb (2 at 2.95 and 2 at 3.36 Å)", "Se5": "2 Bi at 3.01 Å and 4 Pb (2 at 3.08, 1 at 3.10 and 1 at 3.37 Å)", "Se6": "3 Bi (2 at 3.03 and 1 at 3.20 Å) and 3 Pb (2 at 3.05 and 1 at 3.14 Å)", "Se7": "1 Bi at 2.77 Å and 3 Pb (2 at 2.93 and 1 at 2.97 Å)"}, "lowest_mixture_of_other_formulas": [{"formula": "PbSe", "space_group": "Fm-3m", "share_of_atoms": 0.583, "formation_energy_eV_per_atom": -0.669, "structure_is_from": "the Materials Project"}, {"formula": "Bi2Se3", "space_group": "R-3m", "share_of_atoms": 0.417, "formation_energy_eV_per_atom": -0.439, "structure_is_from": "the Materials Project"}], "energy_above_that_mixture_meV_per_atom": 6}, "measured": ["The measured optical gap is 0.23 eV, at an unstated temperature, by diffuse reflectance, taken here to be of the form with space group C2/m (Olvera et al., Inorganic Chemistry, 2014).", "The measured Debye temperature is 148 K, from the speeds of sound, on a polycrystal (Hu et al., Nature Communications, 2021).", "Measured: band gap 0.29 eV (monoclinic).", "Measured: density 8.06 g/cm³ (monoclinic, single crystal, 100 K, X-ray density).", "Measured: density 7.96 g/cm³ (monoclinic, single crystal, 298 K, X-ray density).", "Measured: volume 28.43 Å³/atom (100 K, diffraction)."], "structure": {"cell": {"a": 14.072, "b": 4.229, "c": 23.654, "beta": 96.79}, "sites": [["Pb", "2a", 0, 0, 0], ["Pb", "4i", 0.1472, 0, 0.5414], ["Pb", "4i", 0.2611, 0, 0.2844], ["Pb", "4i", 0.4799, 0, 0.163], ["Bi", "4i", 0.2571, 0, 0.9138], ["Bi", "4i", 0.4407, 0, 0.6234], ["Se", "2d", 0, 0.5, 0.5], ["Se", "4i", 0.0784, 0, 0.6518], ["Se", "4i", 0.1207, 0, 0.1178], ["Se", "4i", 0.1514, 0, 0.8071], ["Se", "4i", 0.2082, 0, 0.408], ["Se", "4i", 0.3672, 0, 0.0402], ["Se", "4i", 0.3834, 0, 0.7314]], "relaxed_in": "r²SCAN+rVV10", "before_relaxation": {"source": "a calculated one from the Materials Project", "space_group": "C2/m", "cell": {"a": 14.303, "b": 4.3, "c": 23.938, "beta": 97.31}, "sites": [["Pb", "2a", 0, 0, 0], ["Pb", "4i", 0.1465, 0, 0.542], ["Pb", "4i", 0.2673, 0, 0.2819], ["Pb", "4i", 0.4892, 0, 0.1632], ["Bi", "4i", 0.2515, 0, 0.9133], ["Bi", "4i", 0.4385, 0, 0.6227], ["Se", "2d", 0, 0.5, 0.5], ["Se", "4i", 0.0767, 0, 0.6525], ["Se", "4i", 0.1264, 0, 0.1182], ["Se", "4i", 0.1423, 0, 0.8068], ["Se", "4i", 0.2078, 0, 0.4104], ["Se", "4i", 0.3684, 0, 0.0399], ["Se", "4i", 0.3769, 0, 0.7303]]}}, "notes_on_the_results": {"notes": ["DFT reaches this structure both by itself and after a learned potential has taken the relaxation's first steps. No distortion of lower symmetry was looked for, except any that an order of spins or orbitals brings, so the crystal may be unstable against one.", "Through its 6 to 7 Se, each Pb shares faces with 0 to 2 Pb, edges with 3 to 7 Pb and 3 to 6 Bi, and corners with 0 to 5 Pb and 2 to 4 Bi. Through its 6 Se, Bi1 shares edges with 6 Pb and 4 Bi, and corners with 7 Pb. Through its 6 Se, Bi2 shares edges with 8 Pb and 2 Bi, and corners with 5 Pb and 1 Bi (Bi–Se–Bi 180°).", "No moments survive from a start with parallel spins.", "The band gap is direct, at the zone-boundary point k = (1, 0, −0.5). Here k is in the reciprocal axes of the conventional cell."]}, "run_times": {"relaxation_and_ground_state": ["The learned potential PET-MAD, first guess at the structure, which DFT may not use (24 atoms): 15 s on 4 vCPUs (AMD EPYC).", "r²SCAN+rVV10 single point, 2 runs (24 atoms, 20 k-points, spin-polarised): 67 to 91 s each on 4 vCPUs (Intel Xeon).", "r²SCAN+rVV10 single point, 2 runs (24 atoms): 10 s (24 k-points) and 20 s (80 k-points) on 16 vCPUs (AMD EPYC).", "r²SCAN+rVV10 relaxation, 2 runs (24 atoms): 41 s (20 k-points, 6 steps) and 52 s (40 k-points, 7 steps) on 4 vCPUs (AMD EPYC 9R45).", "r²SCAN+rVV10 single point with band energies, 2 runs (24 atoms, 40 k-points): 40 s (bands at 98 k-points) and 49 s (bands at 23 k-points) on 16 vCPUs.", "r²SCAN+rVV10 single point with band energies (24 atoms, 40 k-points, bands at 11 k-points): 1.9 min on 4 vCPUs (Intel Xeon Platinum 8375C).", "r²SCAN+rVV10+SOC single point with band energies (24 atoms, 24 k-points, bands at 10 k-points): 34 s on 16 vCPUs (AMD EPYC).", "Together these used 66 vCPU-minutes."]}}